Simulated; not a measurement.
{"formula": "Ba2BiVO6", "space_group": "Cmc2_1", "property": "relaxed structure and formation energy", "method": {"name": "r²SCAN", "program": "dft", "known_error": "On oxides and halides in our tests, it missed measured formation enthalpies by 0.07 eV per atom and volumes by 1% on average. Its competing phases and elements may have used any of our builds. Put on one zero, their energies agreed within 0.13 meV per atom in nine of ten, but about one magnetic run in fifty ended in another state."}, "notes": ["The values with spin–orbit coupling rest on a further run, with no atom moved. All the others leave it out. In our tests on four compounds of Pb, formation energies lay 0.12 eV per atom below measured enthalpies on average without the coupling, and 0.03 below with it.", "The hull is built from a list of measured and predicted phases of these elements, in the same method. Most of those were relaxed by a learned potential and then loosely by DFT, which in a few left the potential's cell as it was.", "In our tests the cohesive energies of 22 transition metals missed by 0.4 eV per atom on average, and a compound carries its elements' errors in proportion.", "Without spin–orbit coupling, which lowers free atoms of Tl, Pb, Bi and Po, the cohesive energy is too high.", "A label such as O1 counts that element's sites, in the structure's order.", "The formation energy is relative to bcc Ba, rhombohedral Bi, bcc V and O₂ molecules.", "With spin–orbit coupling a gap in r²SCAN is usually too narrow, so it needn't be nearer the real one than the gap without."], "values": {"formation_energy_eV_per_atom": -2.641, "energy_above_hull_meV_per_atom": 44, "cohesive_energy_eV_per_atom": 5.45, "band_gap_eV": 3.28, "gap_is_direct": true, "least_direct_gap_eV": 3.28, "density_g_per_cm3": 5.56, "volume_Å3_per_atom": 18.85, "magnetic_order": "none", "formation_energy_with_spin_orbit_eV_per_atom": -2.601, "band_gap_with_spin_orbit_eV": 3.04, "least_direct_gap_with_spin_orbit_eV": 3.04, "dimensions_of_bonding": 3, "is_polar": true, "nearest_neighbours_Å": {"V–O": 1.71, "Bi–O": 2.21, "Ba–O": 2.63}, "neighbours": {"Ba": "7 O at 2.63 to 3.12 Å", "Bi": "4 O (2 at 2.21 and 2 at 2.23 Å) [BiO₄, all to one side, with angles of 74, 75, 83 and 127°]", "V": "4 O (3 at 1.71 and 1 at 1.72 Å) [VO₄ tetrahedron, angles 105 to 113°]", "O1": "1 V at 1.72 Å and 4 Ba (2 at 2.91 and 2 at 3.12 Å)", "O2 and O4": "1 V at 1.71 Å and 2 Ba at 2.63 to 2.69 Å", "O3": "2 Bi at 2.21 and 2.23 Å (105° apart) and 2 Ba at 2.66 Å"}, "shortest_distances_of_other_pairs_Å": {"Ba–V": 3.45, "Bi–Bi": 3.53, "Ba–Bi": 3.88, "Bi–V": 3.93, "Ba–Ba": 3.97}, "lowest_mixture_of_other_formulas": [{"formula": "Ba3V2O8", "space_group": "R-3m", "share_of_atoms": 0.65, "formation_energy_eV_per_atom": -3.145, "structure_is_from": "the Materials Project"}, {"formula": "BaBi2O4", "space_group": "C2/m", "share_of_atoms": 0.35, "formation_energy_eV_per_atom": -1.831, "structure_is_by_analogy": true}], "energy_above_that_mixture_meV_per_atom": 44}, "structure": {"cell": {"a": 10.048, "b": 12.805, "c": 5.86}, "sites": [["Ba", "8b", 0.1977, 0.1117, 0], ["Bi", "4a", 0, 0.4232, 0.0227], ["V", "4a", 0, 0.1873, 0.4526], ["O", "4a", 0, 0.062, 0.3463], ["O", "4a", 0, 0.1909, 0.7442], ["O", "8b", 0.1338, 0.4943, 0.7621], ["O", "8b", 0.139, 0.2454, 0.3405]], "relaxed_in": "r²SCAN", "before_relaxation": {"source": "a calculated one from the Open Quantum Materials Database", "space_group": "Cmc2_1", "cell": {"a": 9.96, "b": 12.451, "c": 5.87}, "sites": [["Ba", "8b", 0.1941, 0.109, 0], ["Bi", "4a", 0, 0.4193, 0.0255], ["V", "4a", 0, 0.1929, 0.4577], ["O", "4a", 0, 0.0581, 0.372], ["O", "4a", 0, 0.2091, 0.7504], ["O", "8b", 0.1366, 0.4909, 0.7652], ["O", "8b", 0.1405, 0.2496, 0.3311]]}}, "notes_on_the_results": {"notes": ["DFT reaches this structure both by itself and after a learned potential has taken the relaxation's first steps. No distortion of lower symmetry was looked for, except any that an order of spins or orbitals brings, so the crystal may be unstable against one.", "Through its 7 O, Ba shares a face with 1 Ba, edges with 2 Ba, 1 Bi and 1 V, and corners with 4 Ba, 2 Bi and 3 V. Through its 4 O, Bi shares edges with 2 Ba and 2 Bi, and corners with 4 Ba. Through its 4 O, V shares edges with 2 Ba, and corners with 6 Ba.", "Another structure of this formula, one from the Materials Project in space group Fm-3m, lies 140 meV per atom above the crystal.", "No moments survive from a start with parallel spins.", "The band gap is direct, at a point near k = (0.67, 0, 0). The valence bands are as high at the zone-boundary point k = (0, 1, 0), to within 0.01 eV. Here k is in the reciprocal axes of the conventional cell.", "Without spin–orbit coupling, a wide gap in r²SCAN of an oxide of Bi is typically within about 10% of the measured edge of absorption."]}, "run_times": {"relaxation_and_ground_state": ["The learned potential PET-OMat, first guess at the structure, which DFT may not use (20 atoms): 11 s on 4 vCPUs (Intel Xeon).", "r²SCAN single point, 4 runs (20 atoms): from 14 s (16 k-points) to 37 s (120 k-points) on 4 vCPUs (AMD EPYC), summing to 1.9 min.", "r²SCAN relaxation (20 atoms, 32 k-points, 7 steps): 17 s on 16 vCPUs (AMD EPYC).", "r²SCAN relaxation (20 atoms, 16 k-points, 6 steps): 25 s on 4 vCPUs (AMD EPYC).", "r²SCAN single point with band energies (20 atoms, 32 k-points, bands at 34 k-points): 14 s on 16 vCPUs (AMD EPYC).", "r²SCAN single point with band energies (20 atoms, 32 k-points, bands at 23 k-points): 32 s on 4 vCPUs (AMD EPYC).", "r²SCAN+SOC single point with band energies, 2 runs (20 atoms, 16 k-points): 30 s (bands at 10 k-points) and 31 s (with a search for the band edges over many further k-points) on 16 vCPUs (AMD EPYC).", "Together these used 37 vCPU-minutes."]}}